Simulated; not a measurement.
{"formula": "CaPd2Zn4", "space_group": "P4_2/mnm", "property": "optical response and colour of a metal", "method": {"name": "r²SCAN", "program": "dft", "known_error": "In our tests on 21 metals, its reflectance near 633 nm missed the measured one by 4 percentage points in the median, but by 19 to 28 in copper, TiN and AuAl₂, and in an earlier test by 38 in VN."}, "notes": ["The spectrum is that of independent particles, without local fields or spin–orbit coupling. The free electrons' damping isn't calculated, but taken as 0.1 eV. The transitions between bands are smeared by 0.1 eV, and their lifetimes, which would smooth peaks and dips, are left out.", "A reflectance is a flat surface's at normal incidence, and the colour is that of its mirror reflection in daylight. They and ε are means over polarisations. The film is free-standing and has that mean ε, and the sunlight is AM1.5G. The sphere is far smaller than the wavelength, and a value for a range is a mean over photon energy. The dip is the lowest clear local minimum from 390 to 750 nm, and its place is only rough.", "The lowest plasmon is taken as the first energy at which ε₁ rises through zero with an ε₂ under 2, or under 5 if that zero is sharp. The strongest peak of energy loss can lie far higher. Over 8 eV ε₁ often grazes zero, so the plasmon can be many eV wide, and another zero could have counted. Its energy hasn't been tested against measurement."], "values": {"unscreened_plasma_energy_of_free_electrons_eV": 6.36, "least_unscreened_plasma_energy_over_polarisations_eV": 5.74, "polarisation_of_plasmon_and_onset": "along c", "lowest_plasmon_eV": 11.6, "interband_onset_eV": null, "reflectance_percent": {"450 nm": 47, "550 nm": 62, "633 nm": 62, "650 nm": 61}, "permittivity_at_633_nm": {"ε1": -6.8, "ε2": 15}, "dip_in_reflectance": {"wavelength_nm": 430, "reflectance_percent": 44}, "interband_ε2": {"0.5 eV": 50, "0.75 eV": 20, "1 eV": 16, "1.25 eV": 15, "1.5 eV": 12, "2 eV": 14, "3 eV": 10, "5 eV": 5.0}, "plasmonic_quality_−ε1/ε2_at_633_nm": 0.45, "colour_CIELAB": {"L*": 83, "a*": -4, "b*": 12, "C*": 13}, "sunlight_absorbed_by_an_opaque_piece_percent": 33, "daylight_through_a_10_nm_film_percent": 32, "width_of_hyperbolic_range_eV": 0.0, "absorption_of_a_small_sphere_in_water_um2_per_um3": {"400 to 700 nm": 22, "700 to 1350 nm": 5.9}, "mean_interband_ε2_from_800_to_2500_nm": 19}, "structure": {"cell": {"a": 7.46, "c": 4.226}, "sites": [["Ca", "2a", 0, 0, 0], ["Pd", "4f", 0.2753, 0.2753, 0], ["Zn", "8i", 0.1431, 0.5974, 0]], "relaxed_in": "r²SCAN", "starting_structure": "a calculated one from the Alexandria database"}, "ground_state": {"method": "r²SCAN", "program": "dft", "energy_above_hull_meV_per_atom": 17, "magnetic_order": "none"}, "notes_on_the_results": {"notes": ["The free electrons' plasma energy is 6.36 eV (5.7 across c and 7.4 along c). The plasmon is given for light polarised along c, where the crystal conducts best. With the transitions between bands, the lowest plasmon lies at 11.60 eV, where that polarisation's ε₁ rises through zero and ε₂, with the free electrons' part, is 1.2.", "Up to 8 eV, the mean ε₂ of the transitions between bands has a local peak of 11 at 3.3 eV. For light polarised along c, the ε₂ of the transitions between bands is already over 1 at 0.3 eV, the lowest energy that is looked at, so no onset is given. A clear window, in which it stays under 1 just above the plasmon, is looked for only where the plasmon lies under 5 eV.", "At 633 nm, by axis, ε is −1.9 + 18i across c and −17 + 10i along c. Depending on the polarisation, it reflects 54% across c and 79% along c, a contrast of 25 points.", "Between 0.5 and 5 eV, a small sphere of it in water absorbs with its most prominent peak at 2.72 eV, where its cross-section for each volume is 35 μm² per μm³ and ε is −4.0 + 6.6i for the polarisation that absorbs most. By 5 eV that cross-section has risen further, to 106. The sphere's plasmon needs ε₁ near −3.5 and a small ε₂.", "From 2.92 eV to 2.99 eV, ε₁ is negative for one polarisation and positive for another. But to count as hyperbolic it has to be larger in size than ε₂ in both, and no such range is 0.05 eV wide. Within that stretch it comes nearest at 2.96 eV, where ε is 0.08 + 11i across c and −2.7 + 8.7i along c."]}, "run_times": {"this_property": ["r²SCAN single point with independent-particle optics (14 atoms, 224 k-points, 112-point k-mesh for the optics, 197 bands, k·p interpolation between the k-points): 2.9 min on 4 vCPUs (AMD EPYC)."]}}